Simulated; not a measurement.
{"formula": "Sr2CeSnO6", "space_group": "P2_1/c", "property": "relaxed structure and formation energy", "method": {"name": "r²SCAN", "program": "dft", "known_error": "On oxides and halides in our tests, it missed measured formation enthalpies by 0.07 eV per atom and volumes by 1% on average. Its competing phases and elements may have used any of our builds. Put on one zero, their energies agreed within 0.13 meV per atom in nine of ten, but about one magnetic run in fifty ended in another state."}, "notes": ["A learned potential took the relaxation's first steps, and DFT finished it. No distortion of lower symmetry was looked for, except any that an order of spins or orbitals brings, so the crystal may be unstable against one.", "The values with spin–orbit coupling rest on a further run, with no atom moved. All the others leave it out.", "The hull is built from a list of measured and predicted phases of these elements, in the same method. Most of those were relaxed by a learned potential and then loosely by DFT, which in a few left the potential's cell as it was.", "A label such as O1 counts that element's sites, in the structure's order.", "The formation energy is relative to fcc Sr (ferromagnetic in r²SCAN, unlike the real metal; the moments lower that metal by about 8 meV per Sr atom), fcc Ce, grey Sn and O₂ molecules.", "The gap in r²SCAN is typically 20 to 30% too narrow, by our tests."], "caution": "Some of these results are doubtful; see the notes after them.", "structure": {"cell": {"a": 5.875, "b": 5.969, "c": 10.192, "beta": 124.92}, "sites": [["Sr", "4e", 0.2609, 0.0404, 0.7507], ["Ce", "2a", 0, 0, 0], ["Sn", "2d", 0.5, 0, 0.5], ["O", "4e", 0.1737, 0.0275, 0.2601], ["O", "4e", 0.2634, 0.7005, 0.0451], ["O", "4e", 0.3493, 0.2177, 0.0467]], "relaxed_in": "r²SCAN", "before_relaxation": {"source": "a calculated one from the Alexandria database", "space_group": "P2_1/c", "cell": {"a": 5.922, "b": 6.03, "c": 10.285, "beta": 124.9}, "sites": [["Sr", "4e", 0.2611, 0.0411, 0.7503], ["Ce", "2a", 0, 0, 0], ["Sn", "2d", 0.5, 0, 0.5], ["O", "4e", 0.1707, 0.0293, 0.2589], ["O", "4e", 0.2626, 0.7016, 0.0459], ["O", "4e", 0.3492, 0.2166, 0.0477]]}}, "values": {"formation_energy_eV_per_atom": -2.96, "energy_above_hull_meV_per_atom": 6, "cohesive_energy_eV_per_atom": 5.75, "band_gap_eV": 2.61, "gap_is_direct": true, "least_direct_gap_eV": 2.61, "density_g_per_cm3": 6.01, "volume_Å3_per_atom": 14.65, "magnetic_order": "none", "formation_energy_with_spin_orbit_eV_per_atom": -2.96, "band_gap_with_spin_orbit_eV": 2.52, "least_direct_gap_with_spin_orbit_eV": 2.52, "dimensions_of_bonding": 3, "is_polar": false, "nearest_neighbours_Å": {"Sn–O": 2.08, "Ce–O": 2.23, "Sr–O": 2.53}, "neighbours": {"Sr": "8 O at 2.53 to 2.98 Å [2 more O at 3.41 to 3.44 Å]", "Ce": "6 O (2 at 2.23 and 4 at 2.24 Å) [CeO₆ octahedron]", "Sn": "6 O at 2.08 Å [SnO₆ octahedron]", "O1": "1 Sn at 2.08 Å, 1 Ce at 2.24 Å and 2 Sr at 2.53 and 2.64 Å", "O2": "1 Sn at 2.08 Å, 1 Ce at 2.23 Å and 3 Sr (1 at 2.55, 1 at 2.81 and 1 at 2.98 Å)", "O3": "1 Sn at 2.08 Å, 1 Ce at 2.24 Å and 3 Sr (1 at 2.54, 1 at 2.81 and 1 at 2.95 Å)"}, "shortest_distances_of_other_pairs_Å": {"Sr–Sn": 3.45, "Sr–Ce": 3.45}, "lowest_mixture_of_other_formulas": [{"formula": "SrSnO3", "space_group": "Pnma", "share_of_atoms": 0.5, "formation_energy_eV_per_atom": -2.482, "structure_is_from": "the Materials Project"}, {"formula": "Sr2CeO4", "space_group": "Pbam", "share_of_atoms": 0.35, "formation_energy_eV_per_atom": -3.335, "structure_is_from": "the Materials Project"}, {"formula": "CeO2", "space_group": "Fm-3m", "share_of_atoms": 0.15, "formation_energy_eV_per_atom": -3.718, "structure_is_from": "the Materials Project"}], "energy_above_that_mixture_meV_per_atom": 6}, "notes_on_the_results": {"notes": ["Through its 8 O, Sr shares faces with 1 Ce and 1 Sn, edges with 4 Sr, 2 Ce and 2 Sn, and corners with 6 Sr, 1 Ce and 1 Sn. Through its 6 O, Ce shares faces with 2 Sr, edges with 4 Sr, and corners with 2 Sr and 6 Sn. Through its 6 O, Sn shares faces with 2 Sr, edges with 4 Sr, and corners with 2 Sr and 6 Ce.", "Learned potentials relaxed some other structures of this formula and put them higher, and DFT didn't calculate them, so one may still be lower. The nearest are in space groups Pn-3 and Fm-3m, and are estimated to lie about 30 and 80 meV per atom higher.", "The relaxed crystal is itself among the listed phases, one from Alexandria.", "No moments survive from a start with parallel spins.", "The band gap is direct, at the zone-boundary point k = (0.5, 0, 0). Here k is in the reciprocal axes of the conventional cell."]}, "run_times": {"relaxation_and_ground_state": ["The learned potential PET-MAD, first guess at the structure, which DFT may not use (20 atoms): 14 s on 4 vCPUs (AMD EPYC).", "r²SCAN single point, 2 runs (20 atoms): 19 s (24 k-points) and 41 s (36 k-points, spin-polarised) on 4 vCPUs (Intel Xeon).", "r²SCAN single point (20 atoms, 140 k-points): 8 s on 16 vCPUs (AMD EPYC).", "r²SCAN relaxation (20 atoms, 36 k-points, 4 steps): 10 s on 16 vCPUs (Intel Xeon).", "r²SCAN single point with band energies, 2 runs (20 atoms, 36 k-points): 11 s (bands at 36 k-points) and 24 s (bands at 97 k-points) on 16 vCPUs (Intel Xeon).", "r²SCAN+SOC single point with band energies (20 atoms, 24 k-points, bands at 12 k-points): 20 s on 16 vCPUs (Intel Xeon).", "Together these used 24 vCPU-minutes."]}}